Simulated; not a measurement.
{"formula": "Mo2Se3S", "space_group": "P3m1", "property": "point defect", "of": {"defect": "Se on Mo's site", "site": ["Mo", "1b", "1/3", "2/3", 0.4902]}, "method": {"name": "r²SCAN+rVV10 supercell at one k-point, searched from several starting structures in PBEsol, corrected for its size, and set against HSE06's band edges", "program": "VASP 6.6.1, with our DFT code for the band edges and the permittivity, our DFT code for the search for higher spins, and pydefect 0.10.1 for the correction", "known_error": "This sort of defect wasn't checked systematically, but donors' levels deeper than 0.1 eV were 0.4 eV from measured ones on average, and anion vacancies' 0.6 eV; formation energies were 0.5 eV off for Schottky and Frenkel pairs, nearly all in halides, and a like calculation of neutral oxygen vacancies was 0.8 eV off."}, "notes": ["Charges from +2 to −2 were calculated, in a supercell of 54 atoms whose images lie 9.8 Å apart. There, at one mean-value k-point, away from Γ, VASP relaxed 19 defect structures with PBEsol, and then, with r²SCAN+rVV10, the best at each charge that the defect held. A relaxation stops, often at its first step in the second functional, once it is predicted to gain under 4 meV more in the first or 8 meV in the second, and that gain is counted. One that runs out of steps may have up to 50 meV left. The size correction (after Kumagai and Oba) uses a static permittivity of 6.6 to 16.1 by axis. Of two sites it is on the one that is lowest at a charge of +2, by 0.30 eV in PBEsol. Its other charges were started only there, and on another site its levels may differ.", "Only the nearest neighbours are listed, so longer bonds may be left out."], "caution": "Some of these results are doubtful; see the notes after them.", "structure": {"cell": {"a": 3.271, "c": 12.923}, "sites": [["Mo", "1a", 0, 0, 0], ["Mo", "1b", "1/3", "2/3", 0.4902], ["Se", "1a", 0, 0, 0.361], ["Se", "1a", 0, 0, 0.6193], ["Se", "1b", "1/3", "2/3", 0.8699], ["S", "1b", "1/3", "2/3", 0.117]], "relaxed_in": "r²SCAN+rVV10", "starting_structure": "a calculated one from the Open Quantum Materials Database"}, "values": {"host_band_gap_eV": 1.22, "stable_charges": null, "transition_levels": [{"charges": "0/-1", "above_valence_band_eV": 0.76, "below_conduction_band_eV": 0.45}], "formation_energy_with_fermi_level_at_valence_band_top_eV": {"0": 3.27, "-1": 4.04, "-2": 5.32}, "formation_energy_with_fermi_level_in_mid_gap_eV": 3.27, "growth_for_these_energies": {"favours_the_defect": "most", "chemical_potentials_from_elements_at_0_K_eV": {"Se": 0.0, "Mo": -2.26}, "in_equilibrium_with": ["the phases into which the crystal would decompose, in its place", "elemental Se", "solid Mo₃Se₄S₂ from our own calculations"]}, "opposite_growth": {"chemical_potentials_from_elements_at_0_K_eV": {"Se": -1.13, "Mo": 0.0}, "in_equilibrium_with": ["the phases into which the crystal would decompose, in its place", "elemental Mo", "solid Mo₃Se₄S₂ from our own calculations"], "adds_to_formation_energy_eV": 3.39}, "unpaired_electrons": {"0": 0, "-1": 1}, "capture_of_a_carrier": {"charge_before": -1, "captures": "hole", "zero_phonon_line_eV": 0.76, "relaxation_energy_eV": 0.04, "mean_phonon_energy_meV": null, "huang_rhys_factor": null, "classical_barrier_to_nonradiative_capture_eV": null, "emission_peak_if_radiative_eV": 0.73, "emission_width_at_300_K_eV": 0.1}}, "ground_state": {"method": "r²SCAN+rVV10", "program": "our DFT code", "energy_above_hull_meV_per_atom": 7, "magnetic_order": "none"}, "notes_on_the_results": {"notes": ["Aligned by the mean electrostatic potential, HSE06's valence-band top lies 0.23 eV below r²SCAN+rVV10's, and its conduction-band bottom 0.12 eV above r²SCAN+rVV10's, whose gap is 0.86 eV with the supercell's settings. Unless it is said below, a deep level stays put while those edges move, so its depth changes by that edge's shift.", "It isn't known whether the defect can turn positive.", "At a charge of 0, it has 5 Se at 2.51 to 3.05 Å and 2 Mo at 2.73 Å, where Mo had 6 Se at 2.52 Å, and lies 0.7 Å off the site. At a charge of −1, with one unpaired electron and 71% of the atoms' spin on two Mo, it has 4 Se at 2.50 to 2.53 Å and 2 Mo at 2.74 Å, where Mo had 6 Se at 2.52 Å, and lies 0.7 Å off the site.", "These energies put the crystal 7 meV per atom above its competing phases of other formulas, which is within the functional's error, so it is taken as level with them, which narrows the chemical potentials' range or fixes them.", "Where a closed shell's last filled and first empty orbitals lay close in energy and were at least partly localised, our DFT code relaxed it in r²SCAN+rVV10 both without spin and as a triplet. For the charge of −2, where they lay 0.16 eV apart, the triplet puts an electron into the conduction band, and so isn't counted as a state of the defect; its total energy is 0.21 eV higher than the closed shell's. No state with opposed spins and no net moment was sought.", "At a charge of −1 the defect can capture a hole from the valence-band top, which frees 0.76 eV. The atoms then move, by 1.1 amu^½ Å in mass-weighted distance, and give 0.04 eV to phonons, so the emission peaks at 0.73 eV. They relax too little within the cell for the phonons' energy to be told from noise, but by a classical estimate the band is 0.10 eV wide at half its height at 300 K. As it came, that energy is 24 meV, for a Huang–Rhys factor of 1.5, which is only for information. The two states' parabolas cross 3.6 eV up, which is the classical barrier to capture without light. Any error in HSE06's gap passes into these energies. With so little relaxation the barrier can't be told from noise either. In our tests in GaN, this method's emission peaks were 0.15 to 0.9 eV too low.", "This method gives each carrier all of its band edge's move from r²SCAN to HSE06, or none of it, though a carrier may really take a part. Carriers that several atoms near the defect share are given none, which may leave the calculated state too low at a charge of +2 and +1. Carriers in a wide orbital are given all of it, which raises the calculated state by 0.5 eV at a charge of +2 and 0.2 eV at +1, and may be too much. So the energy at a charge of +2 or +1 turns on that, and isn't settled. That leaves the list of stable charges unsettled.", "The charge +1 would be stable if its energy weren't taken to move with the valence-band top from r²SCAN to HSE06. In our runs HSE06 gave about two thirds of such defects a positive charge, so any level near that band may be wrong, and +1 may be stable.", "These numbers aren't settled, and are only for information. The charges that came out stable are 0 and −1. With the Fermi level at the valence-band top, the formation energy came out at 3.58 eV at a charge of +2 and 3.35 eV at +1.", "The remaining notes are on the crystal's structure and ground state.", "At its size, the gap in r²SCAN+rVV10 is typically 20 to 40% too narrow, by our tests, and can be under half the real one."]}, "run_times": {"this_property": ["Our DFT code, r²SCAN single point, 2 runs (6 atoms): 4 s (98 k-points) and 7 s (432 k-points) on 4 vCPUs (AMD EPYC).", "Our DFT code, r²SCAN single point with band energies, 3 runs (6 atoms, 225 k-points): from 5 s (bands at 12 k-points) to 13 s (bands at 123 k-points) on 4 vCPUs (AMD EPYC), summing to 27 s.", "Our DFT code, HSE06 single point with band energies (6 atoms, 144 k-points, bands at 2 k-points): 42 s on 16 vCPUs (AMD EPYC).", "Our DFT code, HSE06 single point (6 atoms, 144 k-points): 31 s on 16 vCPUs (AMD EPYC).", "Our DFT code, r²SCAN DFPT Γ-point phonons, permittivity and Born charges with their ground state (6 atoms, 225 k-points, 225-point k-mesh for the density and further k-points of its own for the field's response): 28 s on 16 vCPUs (AMD EPYC).", "pydefect, finite-size charge corrections, 19 runs: 2 to 3 s each on 4 vCPUs (AMD EPYC), summing to 44 s.", "Our DFT code, r²SCAN+rVV10 relaxation of a supercell's atoms, to compare its spins, 2 runs (54 atoms, 1 k-point): 2.2 min (1 step) and 11 min (spin-polarised, 3 steps) on 4 vCPUs (Intel Xeon).", "Its runs, timed or not, include those on the perfect crystal, and any on an element, but not those behind its hull of competing phases."]}}